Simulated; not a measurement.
{"formula": "KNd(SO4)2·H2O", "space_group": "P2_1/c", "property": "point defect", "of": {"defect": "interstitial K"}, "method": {"name": "HSE06 supercell at one k-point, with the atoms held where r²SCAN left them after a search in PBEsol, and corrected for its size", "program": "VASP 6.6.1, with our DFT code for the band gap and the permittivities, and pydefect 0.10.1 for the correction"}, "notes": ["Charges from +1 to −1 were calculated, in a supercell of 120 atoms whose images lie 10.5 Å apart. There, at one mean-value k-point, away from Γ, VASP relaxed eight defect structures with PBEsol, and then, with r²SCAN, the best at each charge that the defect held. A relaxation stops, often at its first step in the second functional, once it is predicted to gain under 4 meV more in the first or 8 meV in the second, and that gain is counted. One that runs out of steps may have up to 50 meV left. The size correction (after Kumagai and Oba) uses a static permittivity of 6.6 to 8.0 by axis.", "Only its likeliest places were calculated, so a lower one may have been missed. Only the nearest neighbours are listed, so longer bonds may be left out.", "The remaining notes are on the crystal's structure and ground state.", "Nd is calculated as trivalent, with its 4f electrons held in the core, so their moment and levels are left out. Its PAW file is pslibrary's, regenerated with an added f projector that was set by agreement with VASP.", "The gap in r²SCAN is usually too narrow, but the 4f levels that are left out, above all Pr's and Tb's, can really lie inside a wide gap, and make the real one narrower still."], "caution": "Some of these results are doubtful; see the notes after them.", "structure": {"cell": {"a": 10.061, "b": 8.497, "c": 10.285, "beta": 118.18}, "sites": [["K", "4e", 0.2149, 0.1845, 0.1907], ["Nd", "4e", 0.2653, 0.6602, 0.0363], ["H", "4e", 0.2734, 0.5147, 0.4254], ["H", "4e", 0.4015, 0.4937, 0.5868], ["S", "4e", 0.0467, 0.6313, 0.1771], ["S", "4e", 0.4822, 0.687, 0.8923], ["O", "4e", 0.0483, 0.746, 0.0688], ["O", "4e", 0.0668, 0.7112, 0.3122], ["O", "4e", 0.0994, 0.049, 0.3868], ["O", "4e", 0.1743, 0.5211, 0.2113], ["O", "4e", 0.3027, 0.5412, 0.5278], ["O", "4e", 0.3329, 0.6082, 0.8333], ["O", "4e", 0.4036, 0.0831, 0.6128], ["O", "4e", 0.4671, 0.6742, 0.2983], ["O", "4e", 0.4755, 0.2634, 0.9555]], "relaxed_in": "r²SCAN", "starting_structure": "a calculated one from the Materials Project"}, "values": {"host_band_gap_eV": 7.53, "stable_charges": [1, 0], "further_charges_may_be_stable": true, "transition_levels": [{"charges": "+1/0", "above_valence_band_eV": 6.65, "below_conduction_band_eV": 0.88}]}, "ground_state": {"method": "r²SCAN", "program": "our DFT code", "energy_above_hull_meV_per_atom": 2, "magnetic_order_without_4f_moments": "none"}, "notes_on_the_results": {"notes": ["VASP then ran HSE06 on two of the defect's structures and on the perfect cell, with the atoms held. Those are the states that were stable in r²SCAN or might become so, and the hybrid hasn't tested any other charge. The valence-band top is the perfect cell's highest level, moved by r²SCAN's step from its k-point to the true top, and the gap of 7.5 eV is HSE06's by our DFT code. The 4f electrons of Nd are held in the core, so any band edge, level or trapping that they would bring is left out.", "As the Fermi level rises through the gap, the defect's charge goes from +1 to 0. (+1/0) lies 6.65 eV above the valence-band top and 0.88 eV below the conduction-band bottom. No negative state was found to be stable in the gap (but no starting structure put a second electron into the first one's distortion).", "Counting from the valence-band top, the study from r²SCAN's energies, in the same gap, has (+1/0) at 5.25 eV. That study's energy at a charge of 0 isn't plain r²SCAN's, whose self-interaction tends to spread a carrier. The trapped electron's energy is taken from its orbital, as calculated in the same structure without that carrier.", "At a charge of +1, it has 5 O at 2.51 to 2.89 Å and 1 K at 3.02 Å. At a charge of 0, with one unpaired electron and 93% of the atoms' spin on two O and one S, it has 7 O at 2.59 to 2.98 Å, 1 K at 3.08 Å and 1 H at 3.13 Å, and 2 O atoms have moved 0.7 to 0.8 Å away from it.", "With self-interaction taken out, the study in r²SCAN traps an electron 2.29 eV from the conduction-band bottom, at a charge of 0. Methods can differ by half an eV or more on such a carrier, even on one structure.", "HSE06 often makes so wide a gap too narrow, by a few tenths of an eV or, in the widest, by over 2 eV, so levels may lie further from one edge or both than is given, and one just inside the true gap may be missed."], "on_the_method": {"known_error": "This sort of defect wasn't checked systematically, but donors' levels deeper than 0.1 eV were 0.3 eV from measured ones on average, and anion vacancies' 0.5 eV."}}, "run_times": {"this_property": ["Our DFT code, r²SCAN single point (60 atoms, 16 k-points): 17 s on 16 vCPUs (Intel Xeon).", "Our DFT code, HSE06 single point (60 atoms, 8 k-points): 2.2 min on 32 vCPUs (AMD EPYC).", "Our DFT code, r²SCAN single point with band energies (60 atoms, 36 k-points, bands at 4 k-points): 14 s on 16 vCPUs (AMD EPYC).", "Our DFT code, r²SCAN DFPT Γ-point phonons, permittivity and Born charges with their ground state (60 atoms, 16 k-points): 63 min on 16 vCPUs (AMD EPYC).", "pydefect, finite-size charge corrections, 17 runs: 2 to 4 s each on 4 vCPUs, summing to 45 s.", "Its runs, timed or not, include those on the perfect crystal, and the semilocal search for the defect's structures."]}}